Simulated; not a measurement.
{"material": "amorphous Zr₆₆Al₂₁Ta₁₃ oxide", "family": "amorphous high-κ oxides", "design": {"base": "Zr", "second": "Ta", "second_percent": 13, "third": "Al", "third_percent": 21, "fourth": null, "fourth_percent": 0, "nitrogen": 0}, "nominal_atomic_percent": {"Al": 7.09, "O": 66.22, "Ta": 4.39, "Zr": 22.3}, "method": "One cell of this glass, which learned potentials quenched from the melt and DFT then relaxed. One cell's values scatter about the glass's. Springs kept the hot anions from pairing. So fast a quench leaves more disorder than a real glass has, and the composition may really crystallise or unmix. VASP then calculated the cells in r²SCAN+rVV10 at one k-point, without spin. A cell counts as relaxed if no force is over 0.15 eV/Å. A learned potential proposes how the ions follow a strain or a field, and directions in which it slides are pinned. That can leave one cell's modulus a fifth too high. The moduli are Voigt's averages, an upper bound. Neighbours are counted within 1.32 times the cation's usual distance to its three nearest anions, and their means are over the cations. The mean bond length averages each kind of bond's median. The formation energy is from the elements' crystals and molecules, whose runs had their own cutoff and k-meshes, with no correction. The electrons' responses are plain r²SCAN's. The spectrum is of independent electrons on a finer mesh, with the empty bands raised by HSE06's shift. Tauc's line is fitted where α is 30,000 to 200,000 per cm, and no gap is given where it ends well below the cells' lowest transitions. The index is at 633 nm, from ε∞ in a finite field, with that spectrum's dispersion.", "check_against_measurements": {"summary": "Against measurements on dense films and bulk glasses of oxides and oxynitrides, this method's mean error, and its root-mean-square error in a change, were: density 1% low and 5% (45 cases); Young's modulus 18% low and 21% (29 cases); index 1% high and 3% (34 cases); dielectric constant κ 3% low and 37% (76 cases); Tauc gap 13% low and 23% (31 cases, and 1 with no value). Over amorphous materials of all sorts, they were 1% high and 2% for 50 bond lengths, and 1% high and 13% for 53 coordination numbers. No formation energy or thermal conductivity was compared.", "properties": {"density": {"bar": "met", "least_change_taken_as_resolved": "12%"}, "Young's modulus": {"bar": "missed, with an error in a change of 21% (23% among films), against a bar of 11% and 64% for predicting no change", "least_change_taken_as_resolved": "26%"}, "refractive index": {"bar": "missed, with an error in a change of 4.1% among films, against a bar of 3.5% and 19% for predicting no change", "least_change_taken_as_resolved": "7%"}, "dielectric constant κ": {"bar": "missed, with an error in a change of 37% (45% among films), against a bar of 15% and 90% for predicting no change", "least_change_taken_as_resolved": "57%"}, "Tauc gap": {"bar": "missed, with an error in a change of 23%, against a bar of 9% and 39% for predicting no change", "least_change_taken_as_resolved": "26%"}, "mean bond length": {"bar": "missed, with an error in a change of 2.7% among films, against a bar of 2% and 22% for predicting no change", "least_change_taken_as_resolved": "4%"}, "mean coordination number": {"bar": "missed, with an error in a change of 13% (15% among films), against a bar of 10% and 69% for predicting no change", "least_change_taken_as_resolved": "17%"}}}, "known_limit": "In the comparison with measurements, five of nine films with much La or Zr had a calculated κ of 1.6 to 1.8 times the measured one, though two of LaLuO₃ had a third too little. So a rise in κ that comes from adding either may not be real.", "atoms_in_the_cell": {"Al": 8, "O": 68, "Ta": 4, "Zr": 23}, "density_g_per_cm3": 5.736, "youngs_modulus_gpa": 152.045, "mean_coordination": 6.229, "mean_bond_length_angstrom": 2.076, "formation_energy_ev_per_atom": -3.488, "static_dielectric_constant": 22.467, "refractive_index": 2.146, "tauc_gap_ev": 4.964, "bulk_modulus_gpa": 128.927, "shear_modulus_gpa": 58.324, "electronic_dielectric_constant": 4.448, "hse06_gap_between_levels_at_gamma_ev": 4.571, "failures": [], "structure_from_the_learned_potential": {"cubic_cell_side_angstrom": 10.674, "positions_angstrom": {"Al": [[8.195, 10.364, 0.106], [7.588, 2.531, 6.202], [8.467, 5.35, 7.939], [2.921, 9.128, 2.838], [6.707, 1.813, 9.68], [5.659, 0.116, 1.312], [9.508, 1.985, 8.617], [4.586, 1.815, 6.323]], "O": [[9.536, 0.497, 9.659], [3.43, 7.689, 1.88], [3.398, 5.877, 4.243], [2.479, 2.448, 1.47], [6.717, 0.175, 2.9], [1.85, 10.351, 8.122], [5.921, 8.044, 3.191], [1.667, 5.676, 9.144], [6.686, 0.102, 5.825], [10.404, 5.111, 7.704], [1.357, 8.146, 3.303], [4.82, 2.36, 2.211], [0.173, 9.875, 6.045], [8.109, 2.916, 9.477], [5.052, 7.012, 10.564], [2.478, 8.396, 9.711], [2.454, 5.572, 6.575], [1.906, 1.064, 5.182], [4.337, 0.278, 7.375], [8.743, 5.408, 3.944], [4.051, 4.983, 9.389], [6.778, 5.034, 8.733], [0.367, 8.895, 0.708], [9.758, 2.991, 4.437], [9.125, 10.505, 1.618], [1.104, 6.382, 0.904], [5.33, 2.854, 9.579], [2.455, 2.986, 9.78], [3.436, 3.145, 7.031], [5.189, 8.866, 8.784], [1.598, 0.402, 10.492], [2.745, 8.1, 6.95], [6.586, 9.414, 0.467], [9.448, 5.117, 1.042], [8.788, 8.722, 10.257], [0.434, 1.921, 7.676], [7.302, 6.717, 1.134], [2.269, 3.244, 3.765], [6.903, 0.402, 8.715], [7.106, 1.147, 0.596], [6.175, 5.554, 3.454], [6.004, 2.676, 7.038], [8.594, 6.192, 9.596], [7.222, 2.391, 4.469], [10.517, 8.214, 8.27], [10.462, 2.322, 1.704], [3.485, 8.974, 4.58], [3.458, 5.223, 1.417], [5.547, 8.492, 6.017], [4.42, 0.894, 4.788], [4.312, 10.284, 2.492], [4.642, 3.44, 4.838], [4.49, 0.502, 10.64], [1.775, 10.556, 2.715], [8.354, 8.548, 4.646], [9.82, 0.421, 3.973], [1.012, 3.625, 5.973], [10.641, 3.113, 9.681], [5.881, 4.472, 1.063], [0.132, 7.01, 5.836], [8.846, 1.509, 6.919], [8.386, 4.048, 6.651], [9.468, 7.735, 2.368], [5.064, 5.624, 6.722], [7.665, 8.656, 7.848], [7.954, 3.288, 2.133], [8.497, 6.497, 6.599], [0.582, 5.218, 3.711]], "Ta": [[5.163, 4.309, 8.056], [1.069, 2.111, 0.253], [2.908, 4.165, 5.244], [6.252, 9.864, 7.412]], "Zr": [[2.136, 9.982, 6.174], [10.567, 9.553, 2.703], [1.92, 6.319, 2.741], [4.077, 3.385, 0.467], [5.23, 6.526, 1.865], [1.192, 6.866, 7.596], [5.561, 9.838, 4.297], [0.326, 9.715, 9.56], [7.707, 4.57, 0.145], [10.624, 1.582, 5.652], [4.052, 7.141, 5.803], [6.091, 3.571, 3.286], [9.92, 4.047, 2.686], [3.07, 1.428, 3.276], [2.94, 6.585, 10.43], [6.813, 7.872, 9.899], [3.589, 10.121, 9.26], [7.806, 7.103, 3.389], [9.816, 7.13, 0.485], [9.257, 8.338, 6.414], [8.378, 1.308, 2.843], [1.361, 3.719, 8.114], [9.958, 5.058, 5.588]]}}, "structure_relaxed_by_dft": {"cubic_cell_side_angstrom": 10.61, "positions_angstrom": {"Al": [[8.394, 10.277, 0.299], [7.325, 2.596, 6.153], [8.046, 5.363, 7.753], [2.926, 9.093, 2.728], [6.385, 1.649, 9.805], [5.793, 0.007, 1.319], [9.28, 2.081, 8.68], [4.642, 1.688, 6.258]], "O": [[9.693, 0.681, 9.885], [3.338, 7.614, 1.789], [3.019, 5.806, 4.706], [2.308, 2.253, 1.485], [6.8, 0.16, 2.946], [1.923, 9.994, 7.833], [5.996, 7.888, 3.337], [1.108, 5.964, 9.259], [6.334, 0.6, 5.838], [9.752, 4.641, 7.738], [1.385, 8.064, 3.177], [4.677, 2.384, 2.268], [0.63, 9.374, 5.43], [7.822, 2.862, 9.513], [4.989, 7.029, 10.533], [2.978, 8.025, 9.14], [2.419, 5.151, 7.223], [1.805, 1.273, 5.301], [4.364, 0.203, 7.384], [8.408, 5.459, 3.727], [3.742, 4.988, 9.547], [6.474, 5.02, 8.683], [0.96, 8.3, 0.069], [9.624, 3.123, 4.344], [9.33, 10.417, 1.818], [1.012, 5.888, 1.167], [5.154, 2.918, 9.685], [2.175, 3.028, 9.844], [3.411, 2.939, 7.11], [5.629, 8.821, 8.631], [1.777, 0.288, 10.252], [3.254, 7.917, 6.528], [6.832, 9.264, 0.673], [9.245, 5.103, 0.788], [9.002, 8.784, 10.065], [0.354, 1.904, 7.798], [7.146, 6.599, 1.202], [2.105, 3.495, 3.768], [7.027, 0.513, 8.676], [7.214, 1.083, 0.705], [5.423, 5.491, 3.761], [5.838, 2.741, 7.134], [8.305, 6.311, 9.402], [7.114, 2.44, 4.373], [0.047, 8.145, 8.052], [10.308, 2.324, 1.77], [3.691, 8.703, 4.32], [3.391, 5.192, 1.615], [5.911, 8.605, 5.878], [4.047, 0.529, 4.875], [4.39, 10.152, 2.348], [4.349, 3.0, 4.828], [4.871, 0.425, 10.388], [1.81, 10.51, 2.958], [8.915, 8.53, 4.317], [9.675, 0.561, 4.245], [0.849, 3.727, 6.03], [10.358, 3.149, 9.826], [5.731, 4.488, 1.2], [0.366, 6.616, 6.015], [8.709, 1.82, 6.93], [7.802, 4.286, 6.275], [9.603, 7.728, 1.936], [4.902, 5.456, 6.621], [8.3, 9.37, 7.234], [7.838, 3.367, 2.083], [8.414, 6.622, 6.508], [0.256, 5.382, 3.753]], "Ta": [[4.774, 4.239, 8.082], [0.871, 1.924, 0.211], [2.769, 4.058, 5.493], [6.553, 9.953, 7.299]], "Zr": [[2.51, 9.918, 5.867], [10.485, 9.446, 3.232], [1.886, 6.156, 2.953], [3.814, 3.429, 0.57], [5.15, 6.479, 1.878], [1.736, 7.049, 7.497], [5.559, 9.872, 4.207], [0.36, 9.663, 9.342], [7.47, 4.502, 0.059], [10.503, 1.798, 5.717], [4.719, 7.007, 5.298], [5.972, 3.623, 3.258], [9.811, 4.211, 2.498], [2.934, 1.659, 3.387], [2.692, 6.608, 10.532], [6.78, 7.747, 9.982], [3.692, 9.956, 9.071], [8.015, 7.241, 3.025], [10.052, 6.916, 0.034], [9.617, 8.208, 6.252], [8.446, 1.447, 2.868], [0.988, 3.888, 8.244], [9.652, 5.02, 5.534]]}}, "run_times": ["melt and quench on the learned potential PET-MAD-S 1.6 (with VASP's single points, to correct its pressure), 6 runs (98 to 104 atoms): 5,876 to 8,435 s each on 4 vCPUs (AMD EPYC).", "r²SCAN+rVV10 relaxation in VASP, 6 runs (98 to 104 atoms): 246 to 1,014 s each on 16 vCPUs (AMD EPYC, Intel Xeon).", "r²SCAN response to a field in VASP, 4 runs (101 to 104 atoms): 754 to 1,542 s each on 16 vCPUs (AMD EPYC, Intel Xeon).", "r²SCAN+rVV10 force constants in VASP, 4 runs (101 to 104 atoms): 505 to 676 s each on 16 vCPUs (AMD EPYC, Intel Xeon).", "r²SCAN+rVV10 elastic constants in VASP, 6 runs (98 to 104 atoms): 793 to 1,121 s each on 16 vCPUs (AMD EPYC).", "HSE06 levels in VASP, 4 runs (101 to 104 atoms): 171 to 269 s each on 16 vCPUs (AMD EPYC, Intel Xeon).", "r²SCAN optical spectrum in VASP, 4 runs (101 to 104 atoms): 671 to 885 s each on 16 vCPUs (AMD EPYC, Intel Xeon)."]}